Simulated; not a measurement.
{"material": "amorphous SiO₂/largely crystalline HfO₂ with an oxide layer of 75% Ca and 25% W", "family": "dipole layers between amorphous silica and largely crystalline hafnia", "design": {"dopant": "W", "codopant": "Ca", "share": 75}, "added_cations_1e14_per_cm2": {"Ca": 5.44, "W": 1.81}, "method": "Learned potentials made this structure. NEP89 quenched the two films, and PET-MAD relaxed them, and then, with every mass set to 25 u, melted the middle of the stack at 5000 K, held it at 3200 K for 4.5 ps, cooled it to 1400 K in 9 ps and then to 100 K, and relaxed it. r²SCAN at 500 eV (PAW, Γ point, dipole correction) then relaxed it for up to 12 steps, towards 0.12 eV/Å. Atoms tagged 0 stayed where the potentials put them, and those tagged 2 moved as one body. The undoped stacks' and crystalline oxides' values were calculated beforehand in the DFT code, with the same PAW files. A threshold shift is the vacuum step of a blank, which is the same stack with a layer of HfO₂, less this stack's.", "check_against_measurements": "This method missed its check: for six elements, differences between mean shifts were 0.32 V off, where 0.25 was allowed and predicting no change gives 0.44. That supports a large change's direction, and not its size. The other quantities are unchecked. No measured shift was compared for Ca. No measured shift was compared for W.", "limits": "There is no silicon channel, gate metal or fixed charge, and the layer was put at the interface by hand. The potentials have no explicit long-range electrostatics. PET-MAD's energies favour large dipoles more than r²SCAN's do, so it probably exaggerates differences between layers. The slab's free faces can set its gap. The melt's height is fixed by an assumed volume for each oxide, which the added thickness mostly repeats.", "note": "This is one small glass. Its step scatters from glass to glass by 0.6 to 1.2 V, depending on the layer, so only the mean of many is a prediction. A state's shares are as the DFT code divides it among the atoms, and another division would give other shares.", "zero_of_the_shifts": "The blank only adds HfO₂ to HfO₂, which should shift nothing, yet its vacuum step lies 0.26 ± 0.05 V from that of the stack with no layer, for an unknown cause. So the zero of these shifts is unsure by about that much, and those from the blank were mostly more negative than the measured ones.", "threshold_shift_of_all_cells_V": {"mean": -0.67, "standard_error": 0.084, "cells": 128, "mean_from_the_stack_with_no_layer": -0.406}, "r2SCAN": {"vacuum_step_hafnia_less_silica_eV": -0.859, "slab_gap_eV": 3.846, "highest_filled_state_shares": {"O": 0.95, "Si": 0.0, "Hf": 0.05, "Ca": 0.0, "W": 0.0}, "lowest_empty_state_shares": {"O": 0.4, "Si": 0.0, "Hf": 0.03, "Ca": 0.02, "W": 0.56}, "threshold_shift_V": -0.963, "largest_force_left_eV_per_angstrom": 0.102, "dopants": {"Ca": {"effective_coordination_number": 4.94, "oxygen_bond_angstrom": 2.346, "share_of_its_oxygens_on_Si": 0.54, "share_of_its_oxygens_on_Hf": 0.33}, "W": {"effective_coordination_number": 4.29, "oxygen_bond_angstrom": 1.85, "share_of_its_oxygens_on_Si": 0.0, "share_of_its_oxygens_on_Hf": 0.44}}, "Si_O_Si_bridges": 42, "oxygens_on_one_Si": 11, "O_O_bonds": 0}, "structure_from_the_learned_potentials": {"cell_angstrom": [10.5, 10.5, 29.0], "elements": "O O Si O O O O O O Si Si Si Si O O Si O Si O O O Si Si O O Si O O Si O O O O Si O Si Si O O Si O O O O O O O O Si O O O Si O O O O Si Si Si Si O Si Si O O O O O Si O O Hf O O Hf O Hf Hf O O O Hf Hf O O Hf O Hf O Hf O O O Hf O Hf O O O O O Hf O O O O O O O O O O O O O O O O Hf O O Hf Hf O O O Hf O O Hf Hf O O O Hf O O Hf Hf O Hf Hf Hf O O Ca O Ca O W O O Ca O Ca O Ca O O W O O Ca", "tags": "11001001010010001110111011101010100111100110100101100101011000010011101021212121212121112222221211111221222211121111211111121122221122221221212211111111111111111111", "positions_angstrom": [[0.532, 2.393, 10.401], [4.477, 8.401, 9.857], [0.344, 5.976, 6.136], [9.718, 9.804, 5.325], [3.082, 4.581, 9.504], [4.152, 6.838, 7.823], [7.251, 0.693, 5.209], [9.258, 4.453, 10.908], [0.529, 8.757, 7.444], [7.016, 10.499, 11.308], [0.458, 9.596, 8.816], [3.5, 6.407, 6.396], [5.437, 5.751, 12.314], [6.832, 5.11, 6.686], [0.654, 3.058, 7.868], [5.507, 4.121, 6.555], [6.99, 10.42, 9.687], [9.32, 8.538, 11.103], [7.829, 5.655, 9.032], [6.113, 8.684, 7.829], [2.85, 2.107, 8.879], [4.043, 3.241, 9.239], [8.164, 5.61, 10.592], [4.323, 5.068, 5.939], [0.298, 8.446, 11.925], [1.77, 8.26, 11.122], [2.903, 0.809, 16.43], [5.189, 3.599, 8.063], [1.226, 2.054, 8.958], [5.562, 2.706, 5.683], [6.772, 5.256, 11.393], [8.28, 10.356, 7.412], [5.384, 2.407, 14.357], [6.818, 10.139, 8.096], [4.544, 0.043, 5.293], [0.038, 3.534, 11.479], [1.417, 0.124, 16.428], [5.486, 9.918, 11.731], [9.635, 9.134, 9.643], [5.759, 1.071, 5.846], [3.595, 9.379, 7.443], [5.404, 7.383, 12.191], [6.798, 1.225, 16.266], [9.48, 6.137, 7.066], [1.523, 9.324, 15.502], [8.721, 3.647, 7.417], [3.735, 7.748, 5.434], [1.68, 9.207, 9.822], [0.486, 8.895, 5.809], [1.998, 6.735, 10.687], [8.73, 7.048, 11.063], [1.92, 6.02, 6.614], [4.563, 8.34, 8.247], [7.009, 1.401, 12.055], [1.916, 9.595, 5.365], [4.722, 2.753, 10.585], [0.292, 7.362, 5.24], [4.618, 8.572, 11.451], [5.685, 1.081, 15.179], [8.717, 0.44, 5.941], [3.476, 9.358, 5.815], [0.119, 4.393, 5.658], [10.071, 3.192, 6.652], [2.614, 5.236, 10.905], [9.642, 1.796, 5.939], [0.574, 0.648, 8.44], [3.066, 8.759, 12.006], [9.917, 2.946, 12.828], [5.061, 10.246, 14.668], [8.234, 5.179, 7.554], [8.237, 9.507, 11.824], [5.866, 0.78, 7.442], [6.687, 5.818, 22.264], [6.999, 6.282, 16.292], [4.938, 6.932, 21.973], [6.648, 6.771, 18.388], [6.686, 4.445, 23.736], [4.988, 4.083, 19.626], [1.439, 3.155, 23.364], [4.897, 7.953, 17.983], [3.189, 4.446, 23.735], [6.665, 0.278, 20.11], [8.438, 8.405, 23.36], [3.323, 1.525, 18.37], [1.44, 9.66, 21.777], [3.247, 8.236, 19.94], [8.476, 4.07, 19.609], [2.842, 4.036, 15.566], [3.187, 5.818, 22.262], [3.187, 9.695, 23.736], [10.188, 0.572, 22.26], [10.188, 4.448, 23.737], [3.188, 2.005, 23.791], [6.688, 7.254, 23.789], [1.427, 9.263, 19.745], [1.439, 4.409, 21.78], [10.15, 6.813, 18.495], [10.22, 5.497, 20.076], [1.258, 10.376, 18.073], [4.966, 2.712, 17.935], [1.446, 7.775, 18.319], [8.436, 4.41, 21.781], [8.438, 3.154, 23.364], [10.143, 8.256, 19.988], [10.188, 2.006, 23.788], [3.187, 7.254, 23.787], [4.938, 1.683, 21.974], [10.188, 7.257, 23.788], [0.083, 1.027, 16.279], [3.175, 5.497, 20.102], [6.598, 8.227, 19.886], [8.436, 9.659, 21.776], [6.708, 2.977, 19.802], [8.444, 0.154, 18.228], [2.972, 6.671, 16.39], [4.976, 0.16, 18.12], [8.437, 6.934, 21.972], [4.955, 5.397, 18.082], [6.732, 5.53, 20.036], [6.761, 1.448, 18.351], [1.525, 5.268, 17.991], [8.566, 5.336, 18.005], [10.139, 1.456, 18.454], [6.687, 0.569, 22.264], [8.393, 7.863, 18.232], [3.276, 3.002, 19.868], [10.187, 9.698, 23.73], [1.439, 8.405, 23.36], [4.937, 9.656, 21.779], [1.439, 1.686, 21.973], [8.38, 9.328, 19.698], [1.465, 4.01, 19.645], [4.939, 4.407, 21.778], [6.689, 2.005, 23.79], [6.688, 9.696, 23.735], [4.938, 8.402, 23.362], [10.181, 2.977, 19.913], [8.438, 1.685, 21.972], [3.187, 0.569, 22.264], [3.215, 6.732, 18.484], [1.437, 6.934, 21.972], [4.934, 9.377, 19.661], [10.187, 5.82, 22.264], [4.939, 3.154, 23.362], [1.401, 4.435, 11.642], [8.499, 2.644, 18.058], [5.224, 4.388, 15.792], [10.496, 4.459, 15.91], [9.837, 2.588, 15.005], [8.824, 6.384, 14.225], [8.634, 5.603, 15.787], [3.149, 0.288, 20.038], [10.094, 6.812, 16.401], [3.837, 8.959, 16.005], [10.239, 0.283, 20.135], [4.659, 1.567, 12.334], [3.948, 5.32, 11.819], [0.122, 7.916, 14.468], [8.03, 3.959, 15.221], [1.452, 6.137, 14.319], [1.704, 5.328, 15.874], [1.465, 2.478, 18.234], [5.763, 5.08, 13.702], [7.439, 3.478, 12.954]]}, "structure_after_r2SCAN": {"cell_angstrom": [10.5, 10.5, 29.0], "elements": "O O Si O O O O O O Si Si Si Si O O Si O Si O O O Si Si O O Si O O Si O O O O Si O Si Si O O Si O O O O O O O O Si O O O Si O O O O Si Si Si Si O Si Si O O O O O Si O O Hf O O Hf O Hf Hf O O O Hf Hf O O Hf O Hf O Hf O O O Hf O Hf O O O O O Hf O O O O O O O O O O O O O O O O Hf O O Hf Hf O O O Hf O O Hf Hf O O O Hf O O Hf Hf O Hf Hf Hf O O Ca O Ca O W O O Ca O Ca O Ca O O W O O Ca", "tags": "11001001010010001110111011101010100111100110100101100101011000010011101021212121212121112222221211111221222211121111211111121122221122221221212211111111111111111111", "positions_angstrom": [[0.649, 2.409, 10.393], [4.51, 8.413, 9.854], [0.344, 5.976, 6.136], [9.718, 9.804, 5.325], [3.129, 4.532, 9.534], [4.152, 6.838, 7.823], [7.251, 0.693, 5.209], [9.362, 4.432, 10.966], [0.529, 8.757, 7.444], [7.096, 10.489, 11.291], [0.458, 9.596, 8.816], [3.5, 6.407, 6.396], [5.582, 5.776, 12.282], [6.832, 5.11, 6.686], [0.654, 3.058, 7.868], [5.507, 4.121, 6.555], [7.026, 10.375, 9.677], [9.408, 8.532, 11.137], [7.919, 5.648, 9.043], [6.113, 8.684, 7.829], [2.882, 2.087, 8.788], [4.067, 3.188, 9.237], [8.292, 5.605, 10.592], [4.323, 5.068, 5.939], [0.425, 8.478, 11.88], [1.867, 8.256, 11.047], [3.999, 0.94, 16.066], [5.189, 3.599, 8.063], [1.267, 2.047, 8.93], [5.562, 2.706, 5.683], [6.882, 5.28, 11.341], [8.28, 10.356, 7.412], [6.132, 2.405, 14.326], [6.818, 10.139, 8.096], [4.544, 0.043, 5.293], [0.18, 3.513, 11.512], [2.537, 0.221, 16.058], [5.544, 9.96, 11.73], [9.668, 9.137, 9.666], [5.759, 1.071, 5.846], [3.595, 9.379, 7.443], [5.471, 7.417, 12.175], [7.998, 1.276, 15.83], [9.48, 6.137, 7.066], [2.645, 9.413, 15.14], [8.721, 3.647, 7.417], [3.735, 7.748, 5.434], [1.738, 9.176, 9.741], [0.486, 8.895, 5.809], [2.125, 6.718, 10.689], [8.866, 7.031, 11.06], [1.92, 6.02, 6.614], [4.563, 8.34, 8.247], [7.173, 1.423, 11.958], [1.916, 9.595, 5.365], [4.729, 2.647, 10.568], [0.292, 7.362, 5.24], [4.683, 8.613, 11.437], [6.686, 1.061, 14.968], [8.717, 0.44, 5.941], [3.476, 9.358, 5.815], [0.119, 4.393, 5.658], [10.071, 3.192, 6.652], [2.734, 5.216, 10.942], [9.642, 1.796, 5.939], [0.574, 0.648, 8.44], [3.123, 8.779, 11.977], [10.092, 2.861, 12.839], [6.139, 10.186, 14.507], [8.234, 5.179, 7.554], [8.295, 9.482, 11.83], [5.866, 0.78, 7.442], [7.798, 5.753, 21.915], [8.107, 6.68, 15.999], [6.05, 6.867, 21.624], [7.76, 6.792, 18.074], [7.797, 4.38, 23.387], [6.106, 4.06, 19.294], [2.551, 3.09, 23.015], [5.94, 7.966, 17.63], [4.3, 4.381, 23.386], [7.786, 0.254, 19.75], [9.55, 8.34, 23.011], [4.433, 1.519, 18.038], [2.552, 9.595, 21.429], [4.35, 8.203, 19.604], [9.573, 4.066, 19.245], [3.502, 3.913, 15.19], [4.298, 5.753, 21.913], [4.299, 9.63, 23.387], [11.3, 0.507, 21.911], [11.299, 4.383, 23.388], [4.3, 1.94, 23.442], [7.8, 7.19, 23.44], [2.55, 9.247, 19.382], [2.551, 4.344, 21.432], [11.259, 6.797, 18.18], [11.288, 5.455, 19.741], [2.397, 10.402, 17.702], [6.053, 2.738, 17.572], [2.554, 7.78, 17.942], [9.548, 4.345, 21.432], [9.55, 3.089, 23.015], [11.286, 8.227, 19.663], [11.3, 1.941, 23.439], [4.299, 7.189, 23.438], [6.05, 1.618, 21.625], [11.3, 7.192, 23.439], [1.186, 1.113, 15.936], [4.238, 5.458, 19.732], [7.694, 8.222, 19.539], [9.548, 9.594, 21.427], [7.834, 2.937, 19.417], [9.564, 0.166, 17.876], [4.015, 6.456, 16.07], [6.125, 0.197, 17.76], [9.549, 6.869, 21.624], [6.064, 5.416, 17.785], [7.839, 5.485, 19.715], [7.885, 1.427, 17.994], [2.438, 5.238, 17.66], [9.553, 5.378, 17.67], [11.279, 1.448, 18.123], [7.799, 0.504, 21.915], [9.526, 7.882, 17.942], [4.4, 2.976, 19.536], [11.299, 9.633, 23.381], [2.551, 8.34, 23.011], [6.049, 9.591, 21.43], [2.551, 1.621, 21.624], [9.516, 9.327, 19.356], [2.554, 3.984, 19.317], [6.05, 4.342, 21.43], [7.8, 1.94, 23.441], [7.8, 9.631, 23.386], [6.05, 8.337, 23.014], [11.261, 2.942, 19.568], [9.549, 1.62, 21.624], [4.299, 0.504, 21.916], [4.301, 6.714, 18.137], [2.549, 6.87, 21.623], [6.03, 9.366, 19.294], [11.299, 5.755, 21.916], [6.05, 3.088, 23.013], [1.52, 4.434, 11.697], [9.644, 2.657, 17.626], [5.789, 4.361, 15.68], [11.262, 4.446, 15.512], [10.129, 2.468, 15.124], [9.822, 6.482, 13.9], [9.566, 5.724, 15.456], [4.27, 0.248, 19.679], [11.181, 6.815, 16.095], [4.875, 8.727, 15.568], [11.358, 0.239, 19.776], [4.914, 1.693, 12.452], [4.111, 5.278, 11.799], [1.107, 8.034, 14.251], [8.643, 4.212, 15.011], [2.368, 6.196, 14.035], [2.494, 5.289, 15.548], [2.587, 2.481, 17.93], [6.024, 5.17, 13.664], [7.797, 3.494, 12.884]]}, "run_times": ["melt and quench of 2 cells with the learned potential PET-MAD, 64 runs (164 atoms): 2,000 to 4,723 s each on 4 vCPUs (AMD EPYC, Intel Xeon).", "r²SCAN relaxation, 128 runs (164 atoms): 108 to 701 s each on 16 vCPUs (AMD EPYC, Intel Xeon).", "HSE06 single point, 4 runs (164 atoms): 412 to 460 s each on 16 vCPUs (AMD EPYC)."]}